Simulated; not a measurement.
{"formula": "GeSb2Se4", "space_group": "R-3m", "property": "refractive index and optical absorption", "method": {"name": "r²SCAN+rVV10 by independent particles, moved to HSE06's gap, without excitons, local fields, phonons or spin–orbit coupling", "program": "dft", "known_error": "In our tests on 54 crystals with direct gaps over 1.2 eV, it missed the refractive index measured below the gap by 3% on average, while Abbe numbers were about a quarter too high, and absorption near the edge was often only half the measured."}, "notes": ["Local fields would lower the index and the absorption most for light polarised perpendicular to its layers. In our tests on four layered semiconductors, that index less the one within the layers was 0.2 to 0.6 too high, so a large birefringence may be half the real one, and a small one many times too small or of the wrong sign. If p, d or f levels of Sb form a band edge, spin–orbit coupling mixes them, which can brighten a weak or forbidden transition, though not one that parity forbids.", "Coordinates of k are in the reciprocal axes of the conventional cell.", "The remaining notes are on the crystal's structure and ground state.", "The ground state's two gaps alone don't show whether spin–orbit coupling has inverted the bands."], "caution": "Some of these results are doubtful; see the notes after them.", "values": {"refractive_index_at_long_wavelengths": 5.21, "electronic_permittivity": 27.1, "refractive_index_at_589_nm": 5.76, "refractive_index_at_589_nm_by_polarisation": {"across c": 5.53, "along c": 6.67}, "birefringence_at_long_wavelengths": 0.34, "birefringence_at_589_nm": 1.137, "abbe_number": null, "onset_of_direct_absorption_at_1_per_μm_eV": 0.79, "onset_above_band_gap_eV": 0.38, "onset_of_direct_absorption_at_10_per_μm_eV": 1.2, "direct_absorption_at_589_nm_per_μm": 78, "efficiency_of_an_ideal_solar_cell_0.5_μm_thick_by_direct_absorption_percent": 8.8}, "structure": {"cell": {"a": 4.009, "c": 38.682}, "sites": [["Ge", "3a", 0, 0, 0], ["Sb", "6c", 0, 0, 0.4236], ["Se", "6c", 0, 0, 0.1302], ["Se", "6c", 0, 0, 0.2923]], "relaxed_in": "r²SCAN+rVV10", "starting_structure": "a calculated one from the Open Quantum Materials Database"}, "ground_state": {"method": "r²SCAN+rVV10", "program": "dft", "energy_above_hull_meV_per_atom": 30, "magnetic_order": "none"}, "notes_on_the_results": {"notes": ["Every transition is moved up by 0.15 eV, which makes the least direct gap 0.41 eV, as in HSE06. That is also its band gap.", "The transition across r²SCAN+rVV10's least direct gap, at the zone-boundary point k = (0, 0, 1.5), is weak: its Kane energy 2|p|²/m is 0.42 eV, as a mean over polarisations (0.00 across c and 1.2 along c). The first transition at that point whose mean Kane energy is 1 eV or more lies 0.65 eV higher.", "Direct absorption that is under 1 per μm, but can still matter in a thick piece, begins at the least direct gap of 0.41 eV.", "The polarisations' onsets lie close together: their spread, from where one reaches 1 per μm to where all do, is 0.01 eV.", "Up to 7 eV, the mean ε₂, smoothed, has a peak of 45 at 2.5 eV.", "Light of 589 nm lies above the direct gap, so the index there is the real part of a complex one, which we haven't tested and which can change fast with the wavelength. The mean index doesn't rise from 656 nm to 486, where it is 6.35 and 4.91, so it has no Abbe number.", "Sunlight (AM1.5G) offers 66.9 mA/cm² above the band gap of 0.41 eV, of which a film 500 nm thick on a mirror, with no reflection at its front, absorbs 58.5. With only the radiative loss of a perfect absorber with that gap, a film's efficiency would be 8.8%.", "Spin–orbit coupling, which is left out, narrows the least direct gap by 0.10 eV, and may move the onsets by as much.", "Spin–orbit coupling may invert these bands, which would make this spectrum's edge false.", "The onsets share the error of HSE06's gap. In our tests on 27 semiconductors to which it gave under 1 eV, HSE06 missed the measured gap by 0.2 eV on average.", "The remaining notes are on the crystal's structure and ground state.", "In r²SCAN+rVV10, a gap as narrow as this crystal's is often half the real one, or less."]}, "run_times": {"this_property": ["HSE06 single point with band energies, 2 runs (7 atoms, 100 k-points): 23 s (bands at 3 k-points) and 30 s (bands at 5 k-points) on 16 vCPUs (AMD EPYC).", "r²SCAN+rVV10 single point with independent-particle optics, 2 runs (7 atoms, 196 k-points): 18 s (1 k-point for the optics, 10 empty bands) and 4.1 min (34 empty bands) on 4 vCPUs.", "Together these used 32 vCPU-minutes."]}}